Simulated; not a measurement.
{"formula": "V5Mn6Si", "space_group": "Cmmm", "property": "magnetic moments under pressure", "method": {"name": "r²SCAN, from cells of slightly less and more volume with the shape and atoms relaxed, at 0 K", "program": "dft", "known_error": "In our tests of r²SCAN on three strongly magnetic metals, the net moment's fall with pressure was within 12% of the measured one in two of them, but three times too small in YFe₂, and in 29 crystals whose d ln m/d ln V was 1 or more, another meta-GGA found no magnetic order in half, and typically differed by a factor of two in the rest."}, "notes": ["r²SCAN can give V, Cr or Mn moments that are too large, or that the real metal lacks, and may then make it far too soft. In one test, on ten metals in which a third or more of the atoms were of those elements and had at least 1 μB, three bulk moduli were 24 to 43% below the measured ones, and the rest within 18%.", "The remaining notes are on the crystal's structure and ground state.", "r²SCAN can give a metal moments that are too large, or that the real one lacks, and can choose the wrong order.", "r²SCAN's large moments on V made several metals' volumes over 5% too large in our tests."], "values": {"log_moment_slope_with_log_volume": 1.59, "hydrostatic_bulk_modulus_GPa": 104}, "structure": {"cell": {"a": 4.202, "b": 12.614, "c": 5.959}, "sites": [["V", "2a", 0, 0, 0], ["V", "4i", 0, 0.3334, 0], ["V", "4j", 0, 0.3378, 0.5], ["Mn", "4l", 0, 0.5, 0.2469], ["Mn", "8n", 0, 0.1668, 0.2498], ["Si", "2d", 0, 0, 0.5]], "relaxed_in": "r²SCAN", "starting_structure": "a calculated one from the Alexandria database"}, "ground_state": {"method": "r²SCAN", "program": "dft", "energy_above_hull_meV_per_atom": 8, "magnetic_order": "ferrimagnetic"}, "notes_on_the_results": {"notes": ["With 2% less and more volume (steps of 0.02 in ln V), and the shape and atoms relaxed, in the same magnetic order, the pressure changes by +2.15 and −1.99 GPa, which is a bulk modulus of 104 GPa. Each 1% of volume changes a by 0.33%, b by 0.32% and c by 0.35%.", "The integral of the spin density's size, which is 2.49 μB per atom, changes by −3.26% when squeezed and by +3.08% when stretched, so d ln m/d ln V is 1.59. The net moment changes by −0.061 and +0.052 μB per formula unit."]}, "run_times": {"this_property": ["r²SCAN relaxation in a fixed cell, 6 runs (12 atoms, 540 k-points, spin-polarised): from 18 s (2 steps) to 53 s (3 steps) on 16 vCPUs, summing to 3.8 min."]}}